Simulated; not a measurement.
{"formula": "Tm3Pt2Ga9", "space_group": "Immm", "property": "electric field gradients and quadrupole couplings", "method": {"name": "r²SCAN", "program": "our DFT code", "known_error": "These runs use's own PAW data, which differ from the ground state's."}, "notes": ["The gradients are for atoms at rest. Vzz is the tensor's principal value of largest size. A coupling is the size of eQVzz/h, for the isotope's tabulated quadrupole moment Q (Stone, IAEA, INDC(NDS)-0833, 2021). A site's number counts its element's sites in the structure's order.", "Spin–orbit coupling is left out, which can move the gradients at and beside Pt. In our tests it moved some heavy elements' by next to nothing, and Bi's in Bi₂Se₃ by over half.", "We haven't compared a gradient at Pt with measurement, so the known error doesn't cover it.", "In our tests on five metals of lanthanides with 4f in the core, each relaxed in both codes, our DFT code's and VASP's gradients at atoms other than the lanthanide and Pt differed by up to a quarter, and small ones and their asymmetries by more.", "Any hyperfine field from the 4f moments of Tm is left out.", "The remaining notes are on the crystal's structure and ground state.", "Tm is calculated as trivalent, with its 4f electrons held in the core, so their moment and levels are left out. Its PAW file is pslibrary's, regenerated with an added f projector that was set by agreement with VASP.", "The ground state's values with spin–orbit coupling are our DFT code's without it, plus the changes that VASP finds in r²SCAN, since our DFT code can't add it with our PAW files that hold 4f electrons in the core."], "caution": "Some of these results are doubtful; see the notes after them.", "structure": {"cell": {"a": 4.145, "b": 9.927, "c": 12.133}, "sites": [["Tm", "2a", 0, 0, 0], ["Tm", "4i", 0, 0, 0.3233], ["Pt", "4h", 0, 0.2252, 0.5], ["Ga", "2d", 0.5, 0, 0.5], ["Ga", "8l", 0, 0.2807, 0.1306], ["Ga", "8l", 0, 0.376, 0.332]], "relaxed_in": "r²SCAN", "starting_structure": "a calculated one from the Materials Project"}, "values": {"sites": {"Tm1": {"Vzz_1e21_V_per_m2": null}, "Tm2": {"Vzz_1e21_V_per_m2": null}, "Pt": {"Vzz_1e21_V_per_m2": -1.55, "asymmetry": 0.3, "Vzz_axis": "along c"}, "Ga1": {"Vzz_1e21_V_per_m2": -7.92, "asymmetry": 0.58, "isotope": "69Ga", "quadrupole_coupling_size_MHz": 32.8, "highest_NQR_line_MHz": 17.3}, "Ga2": {"Vzz_1e21_V_per_m2": 4.83, "asymmetry": 0.23, "isotope": "69Ga", "quadrupole_coupling_size_MHz": 20.0, "highest_NQR_line_MHz": 10.1}, "Ga3": {"Vzz_1e21_V_per_m2": -4.09, "asymmetry": 0.51, "isotope": "69Ga", "quadrupole_coupling_size_MHz": 16.9, "highest_NQR_line_MHz": 8.81}}}, "ground_state": {"method": "r²SCAN", "program": "our DFT code", "energy_above_hull_meV_per_atom": 21, "magnetic_order_without_4f_moments": "none"}, "notes_on_the_results": {"notes": ["In 10²¹ V/m², Vzz comes out as −2.95 (asymmetry 0.72) at Tm1 and −8.46 (asymmetry 0.66) at Tm2. That isn't given as a value, since the 4f electrons are frozen as a round shell, which leaves out their own gradient.", "By Löwdin's projections in our DFT code, Pt's d orbitals hold 8.97 electrons, and dxy + dx²−y² − (dxz + dyz)/2 − dz² is +0.08, with z along the axis of Vzz. These counts move charge from anions to cations, so they compare only between sites with like neighbours, and to about 0.03 electron. A positive imbalance makes Vzz more positive, but uneven p orbitals, which aren't counted, often outweigh it.", "The gradient at Pt is what is left of large parts that cancel.", "At Ga1, Ga2 and Ga3, a coarser mesh of k-points may change the gradient by up to a quarter, or by 0.04 × 10²¹ V/m² where it is small."]}, "run_times": {"this_property": ["Our DFT code, r²SCAN single point with electric field gradients (14 atoms, 768 k-points): 80 s on 4 vCPUs (Intel Xeon).", "Our DFT code, r²SCAN single point with electric field gradients on a coarser k-mesh as a check (14 atoms, 375 k-points): 96 s on 4 vCPUs (Intel Xeon).", "Our DFT code, r²SCAN single point (14 atoms, 375 k-points): 22 s on 16 vCPUs (AMD EPYC).", "Together these used 18 vCPU-minutes."]}}